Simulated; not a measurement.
{"formula": "Pd21Ge8", "space_group": "I4_1/a", "property": "orbital make-up of the electronic states", "method": {"name": "r²SCAN, with Löwdin's projections of the states", "program": "our DFT code", "known_error": "In our tests on 61 crystals, our DFT code and VASP agreed within 0.05 eV on a centre and 1 point on a share nine times in ten, but another choice of orbitals often changes a share by 10 to 60% of itself, and typically moves a centre by 0.1 eV, or by 0.3 for an early metal's d and 0.7 for a metal's p."}, "notes": ["Our DFT code projects the states on free atoms' orbitals, made orthogonal by Löwdin's method, and our own script averages over energy, so counts and shares are approximate.", "A shell's centre is the mean energy of the middle 80% of its filled states, over all its element's atoms, and its marks are the means around their 10% and 90% points. Its count includes its share of the bonds, so a formally empty shell has one too.", "Energies are from the Fermi level, and states are counted down to −12 eV, or −17 for Ge 4s and Ge 4p. A shell may have gaps between its marks, so its centre is a mean and needn't be a level. Weight in a distant band can pull a mark far out, and the centre too.", "Densities of states are of both spins, and are converged to about 5%, except beside narrow peaks and in dips. Those at the Fermi level are averaged over about 0.1 eV, so beside a steep edge they take in its tail.", "The rest of the states lies in shells that aren't named, such as most elements' outer s, or in no orbital, as between the atoms. Most metals' empty p shells aren't projected on, so their neighbours' counts and shares take in part of that weight."], "values": {"filled_shells": {"Pd 4d": {"electrons_per_atom": 9.3, "centre_eV": -3.11, "lower_mark_eV": -5.2, "upper_mark_eV": -1.3}, "Ge 4s": {"electrons_per_atom": 1.4, "centre_eV": -9.52, "lower_mark_eV": -10.7, "upper_mark_eV": -2.6}, "Ge 4p": {"electrons_per_atom": 2.7, "centre_eV": -4.39, "lower_mark_eV": -6.1, "upper_mark_eV": -1.0}}, "states_at_the_fermi_level_per_eV_per_atom": 0.28, "mean_states_per_eV_per_atom_in_ranges_from_the_fermi_level": {"−1.5 to 0 eV": 0.72, "−0.3 to 0 eV": 0.31, "0 to 0.3 eV": 0.28, "0 to 1.5 eV": 0.31}, "shares_at_the_fermi_level_percent": {"Pd 4d": 52, "Ge 4p": 31, "Ge 4s": 5, "the rest": 12}, "states_at_the_fermi_level_per_eV_per_atom_of_its_element": {"Pd 4d": 0.2, "Ge 4s": 0.053, "Ge 4p": 0.32}}, "structure": {"origin_choice": 2, "cell": {"a": 13.143, "c": 10.067}, "sites": [["Pd", "4a", 0, 0.25, 0.125], ["Pd", "16f", 0.0143, 0.03, 0.1359], ["Pd", "16f", 0.0533, 0.3394, 0.7281], ["Pd", "16f", 0.0821, 0.3575, 0.3462], ["Pd", "16f", 0.0911, 0.0032, 0.4274], ["Pd", "16f", 0.2023, 0.4724, 0.1384], ["Ge", "16f", 0.0958, 0.3737, 0.9713], ["Ge", "16f", 0.0968, 0.0468, 0.677]], "relaxed_in": "r²SCAN", "starting_structure": "a calculated one from the Materials Project"}, "ground_state": {"method": "r²SCAN", "program": "our DFT code", "energy_above_hull_meV_per_atom": 0, "magnetic_order": "none"}, "notes_on_the_results": {"notes": ["Within 1.5 eV of the Fermi level the density of states, per eV and atom and averaged over about 0.1 eV, is highest (1.42) at the lower end of that range. Within 1.5 eV of the Fermi level it is lowest (0.26) at +0.15 eV."]}, "run_times": {"this_property": ["Our DFT code, r²SCAN single point with density of states (58 atoms, 5×5×5 k-mesh, 9×9×9 k-mesh for the density of states): 12 min on 16 vCPUs (AMD EPYC)."]}}